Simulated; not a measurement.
{"property": "capture of carriers at a defect's level", "host": "β-Ga₂O₃", "formula": "Ga2O3", "space_group": "C2/m", "defect": "Mg on a site of Ga next to a vacancy of Ga", "symbol": "Mg_Ga–v_Ga", "level": "(+2/+1)", "lies_on": "site 1 of Ga's 2 kinds (4 O at a mean 1.84 Å in the crystal) and site 1 of Ga's 2 kinds (4 O at a mean 1.84 Å in the crystal)", "series": ["Capture at the levels of Mg_Ga–v_Ga in β-Ga₂O₃", "Capture at the (+2/+1) level of Mg_Ga in β-Ga₂O₃, alone and with a neighbouring defect", "Capture at the (+2/+1) level of v_Ga in β-Ga₂O₃, alone and with a neighbouring defect"], "method": "Every value is calculated by DFT, and not measured, in our plane-wave PAW DFT code. Each is under its method's name: the screened hybrid HSE06; DD-r²SCAN, which is r²SCAN with a share of 1/ε∞ = 0.265 of unscreened exact exchange; the middle-range hybrid HISS; or plain r²SCAN, whose gap is too narrow. The cell has 170 sites, on r²SCAN's lattice, with one mean-value k-point and smooth cutoffs centred on 510 eV (HSE06 and HISS) and 540 eV (DD-r²SCAN and r²SCAN). Each charge's start came from a search of many sites, shapes and spins in r²SCAN and HSE06, on an earlier build, or from further HSE06 relaxations that bettered it. HSE06 relaxed those starts. To find two states that a downhill path joins, one charge's structure is then given the other charge and relaxed. Each method relaxed both states at those spins, and followed each along the line through the minima, with closed shells kept unpolarised. Lower electronic states were searched for at both minima's structures, and not at the other points. The points take a looser SCF tolerance than the default, which moved a test's energy by under 0.2 meV. Where the carrier leaves its orbital on the defect, the difference of the two curves is extended as a straight line. Levels have Kumagai and Oba's correction (Phys. Rev. B 89, 195205), and count from that method's own band edges. The ions beyond the cell are added, as a second vibration that a point charge displaces, to the relaxation energies, Huang–Rhys factors, light, barriers and cross-sections. Cross-sections follow Alkauskas, Yan and Van de Walle (Phys. Rev. B 90, 075202), on each method's anharmonic curves. All take HSE06's electron–phonon coupling with the bands within 26 meV of the edge, uncorrected for the cell's charge, and a point charge's Sommerfeld factor at HSE06's harmonic mean mass. That analysis is by our own code. There is no spin–orbit coupling, dispersion term, vibrational entropy or narrowing of the gap by vibrations.", "lab_check": {"result": "This kind missed most of the marks that were set before it was compared with measurements. Only its levels passed. The figures are HSE06's, mostly for Si, Ge and GaN, and no gate oxide or silicon nitride was checked.", "levels": "Passed in HSE06 and DD-r²SCAN, and missed in the other two. 55 of 57 were found, and missed by 0.13 eV on average (10% of the gap), and by up to 0.67. DD-r²SCAN's missed by 0.13, HISS's by 0.18 and r²SCAN's by 0.28. Differences within a host missed by 0.14 eV, which is 90% of their mean size, though those over 0.2 eV had the right sign in 93% of pairs. The only three in oxides (Ga₂O₃ and ZnO) were all about 0.4 eV too shallow (34 to 71% of their depth). HSE06's gaps of GaN and AlN are 8% too narrow, and the other hybrids' 5 to 16% too wide. Oxides' gaps may be further off.", "relaxation_energies": "Missed. 20 were too large by 0.17 eV on average (53% of the measured mean), as an offset and not a factor, and the other hybrids' were larger still. In GaN about 0.07 eV of that comes from how the measured ones are defined. Changes within a host were good to 28%, and those over 0.1 eV had the right sign in 96% of pairs. Ten phonon energies were 37% too low, largely as they leave out the ions beyond the cell.", "light": "Missed. All 16 energies were too low, by 0.45 eV on average (17%; DD-r²SCAN's missed by 12% and HISS's by 11%) and by up to 1.3 in ZnO, though changes over 0.2 eV within a host all had the right sign. Ten widths in GaN were within 11% on average, but their order was unreliable.", "cross_sections": "Missed badly. 30 of 44 got a value. The 16 that release under three times their relaxation energy were off by a median factor of 10, and by up to 10⁵. The other 14 were off by a median factor of about 6,000, and by up to 10¹⁰ or more, nearly all too low, as were all 7 at attractive centres.", "barriers": "Missed. The cross-sections' own had a value for only 11, which missed by 0.02 eV on average, or as much as their size. Of the 16 classical barriers on the curves, 8 were under 0.1 eV, and the rest were 0.12 to 2.3 eV. So a high barrier or a small cross-section here doesn't show that the real capture is slow."}, "known_error": "A random sample, of 69 levels of 25 defects, was repeated in HSE06 in a cell about twice as large, at one k-point. In gaps over 2 eV the levels moved by 0.3% of the gap on average, the relaxation energies by 1.5% of their mean and the barriers by 5% of theirs. In narrower gaps those were 1.3%, 7% and 27%, the last mostly in a few cases. Cross-sections typically moved under twofold, but at worst by over 10⁵ (in Ge). By the later, fuller set of those repeats, about one in nine distances between the minima, and one in seven Huang–Rhys factors, moved by 10% or more. Searching 26 crossings in all coordinates changed their barriers by about 20% of their mean, and lowered 5 by over 0.1 eV. In a small cell, VASP's HSE06 repeated 172 sums of the two relaxation energies to 0.3% of their mean in the wider gaps, and to 0.5% in the narrower. In one more it ended in another electronic state, and was 55% higher. A barrier that rests on an extended curve is rough. Searching 61 defects again, with three times the random moves, found a lower state at 7 of their 183 stable charges (4%).", "definitions": "Q is the mass-weighted distance along the straight line from the higher charge's minimum (x = 0) to the lower's (x = 1). A charge's relaxation energy is its energy at the other's structure above its own minimum. Its phonon energy is from the cell's curvature along Q about that minimum, and its Huang–Rhys factor counts the phonons in its relaxation. A barrier on the curves is the least classical energy at which the two states meet, with the carrier at its band's edge. Tunnelling or a crossing off the line can make a real activation energy far lower, and a repulsive centre's field adds to it. Marcus's is (released − λ)²/4λ, for the mean relaxation energy λ, where the two are within twofold. A capture is inverted if it releases more than the final charge's relaxation energy. Light's energies are vertical ones, between the level and that band's edge. They're given where they lie in the gap and both charges keep the carrier on the defect, and don't show that it glows. A width is at half height, for a Gaussian. It takes one vibration along the line for all those in the cell, and so is narrower than they would give wherever soft and stiff ones both take part. A cross-section is for direct capture by many phonons alone, into one final structure, and is the coefficient over √(3kT/m), with the density-of-states mass. It leaves out capture through excited or hydrogen-like states, other vibrations, Auger capture and light, so a real one can be far larger. The carrier is taken to be in its band, though many oxides trap holes by themselves. A host's atom between the sites, with an empty site beside it, has sometimes just swung aside by about 1 Å, with its bonds whole. A small v is a vacancy.", "notes_with_values_in_HSE06_unless_they_name_another_method": ["In this host HSE06 traps a hole with no defect, about 0.24 eV from its band's edge. So a defect binds one only by as much as its level is deeper than that.", "Some of these results are doubtful; see the notes after them."], "band_gap_eV": {"HSE06": 4.21, "DD-r²SCAN": 5.54, "HISS": 5.39, "r²SCAN": 3.02}, "level_above_valence_band_eV": {"HSE06": 0.62, "DD-r²SCAN": 1.39, "HISS": 1.21, "r²SCAN": -0.13}, "distance_between_the_minima_u½Å": {"HSE06": 2.53, "DD-r²SCAN": 2.64, "HISS": 2.73, "r²SCAN": 2.25}, "longest_move_of_an_atom_Å": {"HSE06": 0.13, "DD-r²SCAN": 0.14, "HISS": 0.14, "r²SCAN": 0.12}, "part_of_each_relaxation_energy_from_ions_beyond_the_cell_eV": 0.3, "states": [{"charge": 2, "net_spin_μB": 2, "structure_in_HSE06": "One Mg lies on a 4-fold site of Ga, with 4 O at 1.89 to 2.04 Å. A 4-fold site of Ga is empty, 3.54 Å from the Mg. Of the host's other atoms, these have drawn together: O–O from 2.81 to 1.46 Å and O–O from 2.81 to 1.46 Å.", "relaxation_is_a_rough_one_from_an_extended_curve_in": "HSE06 and r²SCAN", "relaxation_energy_eV": {"HSE06": 1.22, "DD-r²SCAN": 1.39, "HISS": 1.47, "r²SCAN": 0.79}, "phonon_energy_meV": {"HSE06": 35, "DD-r²SCAN": 36, "HISS": 36, "r²SCAN": 32}, "Huang_Rhys_factor": {"HSE06": 30.0, "DD-r²SCAN": 34.0, "HISS": 36.0, "r²SCAN": 19.0}}, {"charge": 1, "net_spin_μB": 1, "structure_in_HSE06": "One Mg lies on a 4-fold site of Ga, with 4 O at 1.89 to 2.02 Å. A 4-fold site of Ga is empty, 3.52 Å from the Mg. Of the host's other atoms, these have drawn together: O–O from 2.81 to 1.45 Å and O–O from 2.81 to 1.45 Å.", "relaxation_energy_eV": {"HSE06": 1.38, "DD-r²SCAN": 1.5, "HISS": 1.57, "r²SCAN": 1.09}, "phonon_energy_meV": {"HSE06": 39, "DD-r²SCAN": 40, "HISS": 40, "r²SCAN": 39}, "Huang_Rhys_factor": {"HSE06": 31.0, "DD-r²SCAN": 34.0, "HISS": 36.0, "r²SCAN": 24.0}}], "electron_capture": {"reaction": "Mg_Ga–v_Ga(+2) + e⁻ → Mg_Ga–v_Ga(+1)", "centre": "attractive", "energy_released_eV": {"HSE06": 3.59, "DD-r²SCAN": 4.15, "HISS": 4.18, "r²SCAN": 3.15}, "barrier_rests_on_an_extended_curve_in": "HSE06, DD-r²SCAN, HISS and r²SCAN", "Marcus's_barrier_eV": {"HSE06": 1.01, "DD-r²SCAN": 1.27, "HISS": 1.17, "r²SCAN": 1.29}, "emitted_light_eV": {"HSE06": 2.21, "DD-r²SCAN": 2.65, "HISS": 2.61, "r²SCAN": 2.06}, "its_width_at_0_K_eV": {"HSE06": 0.6, "DD-r²SCAN": 0.61, "HISS": 0.62, "r²SCAN": 0.51}, "absorbed_light_that_frees_the_carrier_eV": {"DD-r²SCAN": 5.54}, "doubts_on_the_cross_section": "An attractive centre often captures much faster through its hydrogen-like states.", "direct_multiphonon_cross_section_at_300_K_cm²": {"HSE06": 1.1e-22, "DD-r²SCAN": "under 1e-24", "HISS": "under 1e-24", "r²SCAN": "under 1e-24"}, "in_HSE06": {"coupling_eV_per_u½Å": 0.044, "coupling_taken_at": "Mg_Ga–v_Ga(+2)", "Sommerfeld_factor_at_300_K": 15.0, "coefficient_at_300_K_cm³_per_s": 2.4e-15, "cross_section_cm²": {"150 K": 3.2e-24, "450 K": 3.4e-21}, "its_activation_energy_near_300_K_eV": 0.2}}, "hole_capture": {"reaction": "Mg_Ga–v_Ga(+1) + h⁺ → Mg_Ga–v_Ga(+2)", "centre": "repulsive", "energy_released_eV": {"HSE06": 0.62, "DD-r²SCAN": 1.39, "HISS": 1.21, "r²SCAN": -0.13}, "barrier_rests_on_an_extended_curve_in": "HSE06 and r²SCAN", "barrier_on_the_curves_eV": {"HSE06": 0.08, "DD-r²SCAN": 0.0, "HISS": 0.01}, "Marcus's_barrier_eV": {"HSE06": 0.09, "DD-r²SCAN": 0.0, "HISS": 0.02, "r²SCAN": 0.3}, "absorbed_light_that_frees_the_carrier_eV": {"HSE06": 2.0, "DD-r²SCAN": 2.89, "HISS": 2.78, "r²SCAN": 0.96}, "doubts_on_the_cross_section": "A point charge overstates the repulsion of so heavy or weakly screened a carrier.", "direct_multiphonon_cross_section_at_300_K_cm²": {"HSE06": 1.9e-21, "DD-r²SCAN": 4.1e-20, "HISS": 2.6e-20, "r²SCAN": "under 1e-24"}, "its_range_among_the_hybrids_in_decades": 1.3, "in_HSE06": {"coupling_eV_per_u½Å": 0.01, "coupling_taken_at": "Mg_Ga–v_Ga(+2)", "Sommerfeld_factor_at_300_K": 1.4e-05, "coefficient_at_300_K_cm³_per_s": 1.1e-14, "cross_section_cm²": {"150 K": 2.8e-23, "450 K": 1.5e-20}, "its_activation_energy_near_300_K_eV": 0.14}}, "agreement_between_methods": {"the_level_lies": {"in the gap's lower half": "HSE06, DD-r²SCAN and HISS", "outside the gap": "r²SCAN"}, "the_lower_barrier_on_the_curves_is": {"the hole's": "HSE06, DD-r²SCAN, HISS and r²SCAN"}, "the_electron's_capture_is": {"inverted": "HSE06, DD-r²SCAN, HISS and r²SCAN"}, "the_hole's_capture_is": {"not inverted": "HSE06, HISS and r²SCAN", "inverted": "DD-r²SCAN"}, "range_of_λ_among_the_hybrids_as_percent_of_its_mean": 15}, "atoms_in_HSE06": {"orbital_that_takes_the_carrier": "By Löwdin's projections at x = 0.5 and one k-point, which can make like atoms differ, it has 73% on O4 (mostly p), 5% on O10 (mostly p) and 5% on O9 (mostly p), and 3% on the half of the atoms that is furthest from the defect.", "bonds_and_near_distances_that_change_most_Å_from_+2_to_+1": ["Ga2–O4 2.063 → 1.917", "Ga3–O4 2.057 → 1.914", "Ga1–O4 2.003 → 1.881", "Ga4–O10 2.145 → 2.059", "O11–Ga1 2.138 → 2.223", "O11–Ga5 2.136 → 2.055", "O4–O7 2.860 → 2.938", "O4–O8 2.875 → 2.949", "O8–O7 3.189 → 3.247"], "columns": "atom | place at x = 0, in Å from the defect's middle | move to x = 1, in Å | moments at x = 0 and 1, in μB | Bader charges likewise", "nearest_atoms": ["Mg1 | -0.71 0.00 -1.62 | 0.02 0.00 0.01 | 0.00 0.00 | 1.75 1.75", "O1 | 1.11 0.01 3.38 | 0.01 -0.01 0.02 | 0.89 0.89 | -0.72 -0.72", "O2 | -1.04 0.01 -3.47 | 0.01 0.00 0.00 | 0.00 0.00 | -1.44 -1.45", "O3 | -2.17 0.00 -0.39 | 0.00 0.00 0.00 | 0.00 0.00 | -1.41 -1.41", "O4 | 2.19 0.00 0.27 | 0.02 0.00 -0.03 | 0.80 0.00 | -0.77 -1.30", "O5 | 0.16 1.65 -0.80 | -0.03 0.00 0.02 | 0.00 0.00 | -0.80 -0.80", "O6 | 0.16 -1.64 -0.80 | -0.03 0.00 0.02 | 0.00 0.00 | -0.80 -0.79", "O7 | -0.17 -1.59 0.62 | -0.05 -0.03 0.02 | 0.01 0.00 | -0.65 -0.66", "O8 | -0.18 1.60 0.62 | -0.04 0.03 0.01 | 0.01 0.00 | -0.65 -0.66", "O9 | 2.21 0.00 -2.16 | 0.03 0.00 -0.10 | 0.04 0.00 | -1.33 -1.36", "Ga1 | 4.01 0.00 1.09 | -0.13 0.00 -0.01 | 0.01 0.00 | 2.05 2.04", "Ga2 | 2.29 1.59 -1.04 | 0.04 -0.12 0.06 | 0.01 0.00 | 2.04 2.03", "Ga3 | 2.31 -1.59 -1.04 | 0.03 0.11 0.06 | 0.01 0.00 | 2.04 2.03", "O10 | 4.12 1.48 -0.42 | 0.06 0.10 0.00 | 0.04 0.00 | -1.33 -1.36", "O11 | 4.14 -1.50 -0.43 | 0.05 -0.09 0.00 | 0.04 0.00 | -1.33 -1.36", "Ga4 | 3.96 3.06 1.03 | 0.01 -0.01 -0.03 | 0.00 0.00 | 2.05 2.06", "Ga5 | 3.98 -3.06 1.02 | 0.01 0.01 -0.02 | 0.00 0.00 | 2.05 2.06"]}, "curves_in_HSE06": {"columns": "x | Q in u½Å | the cell's energy in eV above its own minimum, of Mg_Ga–v_Ga(+2) | of Mg_Ga–v_Ga(+1). Brackets mark a point that the curve leaves out, as one charge's electrons are changing their state there or before it, and a dash one that wasn't obtained.", "points": ["-1.69 | -4.29 | 2.593 | –", "-1.23 | -3.12 | 1.395 | –", "-0.80 | -2.03 | 0.596 | –", "-0.39 | -0.98 | 0.140 | (1.944)", "0.00 | 0.00 | 0.000 | 1.085", "0.25 | 0.63 | 0.059 | 0.624", "0.50 | 1.27 | 0.234 | 0.283", "0.75 | 1.90 | 0.517 | 0.072", "1.00 | 2.53 | (0.864) | 0.000", "1.35 | 3.42 | (1.119) | 0.150", "1.70 | 4.29 | – | 0.613", "2.04 | 5.16 | – | 1.415", "2.39 | 6.04 | – | 2.618"]}, "host_crystal": {"primitive_cell_Å": ["0.0000 3.0398 0.0000", "-1.3888 0.0000 5.6410", "6.1283 -1.5199 0.0022"], "supercell_matrix": [[-2, -2, -1], [-4, 1, 0], [1, -1, -2]], "nearest_image_Å": 12.6, "means_over_directions_in_r²SCAN": {"optical_permittivity": 3.78, "static_permittivity": 11.0, "mean_longitudinal_optical_phonon_meV": 80}, "masses_of_one_band_and_valley_in_HSE06": {"electron": {"density_of_states": 0.27, "harmonic_mean": 0.27}, "hole": {"density_of_states": 3.7, "harmonic_mean": 3.6}}}, "notes_on_the_results": {"notes_with_values_in_HSE06_unless_they_name_another_method": ["The search for starts, in HSE06 or r²SCAN, met a state well under its own lowest Mg_Ga–v_Ga(+2), at this charge or another, in which the host had rearranged further or another defect had formed. That state wasn't taken as a start.", "The search for starts, in HSE06 or r²SCAN, met a state well under its own lowest Mg_Ga–v_Ga(+1), at this charge or another, in which the host had rearranged further or another defect had formed. That state wasn't taken as a start.", "In r²SCAN the level lies outside the gap, so one of the two charges would give up its carrier to a band."]}, "run_times": ["HSE06 relaxation and search for lower electronic states in our DFT code, 3 runs (169 atoms): 30 to 56 s each on one H100.", "HSE06 in our DFT code: both charges' relaxations, the points of both curves, and the searches for lower electronic states (169 atoms): 301 s on one H100.", "HSE06 relaxation of the perfect supercell, and band edges in the primitive cell, in our DFT code (170 atoms): 19 s on one H200.", "HSE06 electron–phonon couplings with the band edges in our DFT code (169 atoms): 234 s on one H100.", "DD-r²SCAN in our DFT code: both charges' relaxations, the points of both curves, and the searches for lower electronic states (169 atoms): 413 s on one H100.", "DD-r²SCAN relaxation of the perfect supercell, and band edges in the primitive cell, in our DFT code (170 atoms): 17 s on one H200.", "HISS in our DFT code: both charges' relaxations, the points of both curves, and the searches for lower electronic states (169 atoms): 355 s on one H100.", "HISS relaxation of the perfect supercell, and band edges in the primitive cell, in our DFT code (170 atoms): 51 s on one H200.", "r²SCAN in our DFT code: both charges' relaxations, the points of both curves, and the searches for lower electronic states (169 atoms): 1,515 s on 32 vCPUs (AMD EPYC 9755).", "r²SCAN relaxation of the perfect supercell, and band edges in the primitive cell, in our DFT code (170 atoms): 20 s on 32 vCPUs (AMD EPYC)."]}